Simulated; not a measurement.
{"material": "Pnma GeSe(001) on C2/m AlNbO₄(20-1)", "family": "junctions of semiconductors and insulators", "design": {"substrate": "AlNbO4", "film": "GeSe", "fit": 1}, "method": "One abrupt interface between two stoichiometric slabs in vacuum, at 0 K, with the film strained to the substrate. Indices are on the axes of each space group's standard setting. Each crystal was relaxed beforehand in r²SCAN+rVV10 in VASP. The learned potential PET-MAD ranked its faces and endings, and with D3 chose the arrangement, and but for magnetic metals and some other magnets set the film's thinning and inner displacements and each slab's far face, which DFT holds as they are. r²SCAN+rVV10 in our DFT code (PAW, 480 eV, dipole correction) relaxed up to 6 Å on each side of the interface, and the same atoms of each slab alone, for up to three pairs of endings. The values are those of the pair with the highest work of separation less the cost of its two cuts, which is the potential's less what the bare slabs gain in DFT. Band edges are those of the unstrained bulk crystals in HSE06, plus any spin–orbit shift from r²SCAN in VASP, lined up by the atoms' potentials in each slab's middle, and followed to the interface along any field there.", "check_against_measurements": {"summary": "The valence offsets were compared with published measurements on 103 pairs, whatever face was measured, and the conduction offsets on 40, many of them derived from measured gaps. They were 0.91 and 0.93 eV off (root mean square). Half of the valence offsets were within 0.38 eV, but 19 missed by over 1 eV, and the worst by 3.9 eV. Sorted afterwards, those with a face that is said to be made neutral by a partly filled plane, or with a warning of a field, did no better than predicting no change, and those with a gap of over 6 eV were about 1.2 eV off. The work and the dipole are unchecked. About a fifth of the library was added after this comparison: most of its magnets, ordered alloys and semimetals, every crystal of over 24 atoms, and those with Pr, Nd or a noble gas.", "properties": {"valence offset": {"bar": "missed, with a mean error in a change of 0.92 eV, against a bar of 0.35 and 1.76 for predicting no change", "least_change_taken_as_resolved": "0.95 eV"}, "conduction offset": {"bar": "missed, with a mean error in a change of 0.70 eV, against a bar of 0.35 and 1.42 for predicting no change", "least_change_taken_as_resolved": "0.95 eV"}}}, "known_limit": "Our DFT code often warns that a k-mesh, which is shifted off Γ, lacks the crystal's symmetry. For 107 bulk crystals with that warning, the HSE06 gaps were within 0.1 eV of VASP's. Its effect on the slabs is untested.", "warnings": ["Nothing tests how far the two crystals would react in time, or whether this interface could be grown. Other faces, endings or oxygen contents can give very different values."], "caution": "Some of these results are doubtful; see the notes after them.", "substrate": {"formula": "AlNbO4", "space_group": "C2/m", "lattice_lengths_A": [12.107, 3.755, 6.469], "face": "(20-1)", "cells_in_the_ending": 1, "outer_planes_before_relaxing": "O, Nb at 0.6 Å, O₂ at 1.7 Å, AlO at 2.4 Å (the cut goes through a plane of Nb₂O, and leaves it partly filled, with Nb)", "on_the_relaxed_bare_face": "each element's outermost atom lies at a depth of 0.0 Å for O, 0.7 Å for Nb and 2.8 Å for Al", "hse06_gap_eV": 5.12, "r2scan_rvv10_gap_without_spin_orbit_coupling_eV": 4.04, "spin_orbit_coupling_included": true, "bare_ionisation_energy_eV": 7.09, "bare_electron_affinity_eV": 1.97}, "film": {"formula": "GeSe", "space_group": "Pnma", "lattice_lengths_A": [10.904, 3.785, 4.571], "face": "(001)", "cells_in_the_ending": 1, "outer_planes_before_relaxing": "Ge, Se₂ at 1.8 Å, Ge at 2.3 Å", "on_the_relaxed_bare_face": "each element's outermost atom lies at a depth of 0.0 Å for Ge and 1.2 Å for Se", "note": "The lattice lengths are the unstrained crystal's, and the bare levels the strained film's.", "hse06_gap_eV": 1.33, "r2scan_rvv10_gap_without_spin_orbit_coupling_eV": 1.04, "spin_orbit_coupling_included": true, "bare_ionisation_energy_eV": 4.84, "bare_electron_affinity_eV": 3.51}, "fit": "2 cells of GeSe(001) on 3 of AlNbO₄(20-1), with [010] along [010], in 83.2 Å² and 224 atoms; the film is strained by +4.9% and −4.0% in the plane and −0.1% along its normal", "values": {"valence_offset_eV": 2.6, "conduction_offset_eV": -1.19, "work_of_separation_J_per_m2": 0.44, "shortest_distance_across_A": 2.06, "interface_dipole_eV": 0.35, "alignment": "straddling (type I), with the lower conduction edge in GeSe and the higher valence edge in GeSe"}, "standard_errors": {}, "definitions": {"valence_offset_eV": "The film's valence edge less the substrate's.", "conduction_offset_eV": "The film's conduction edge less the substrate's.", "work_of_separation_J_per_m2": "The energy to part the interface into two relaxed slabs, with the film still strained.", "shortest_distance_across_A": "The shortest distance between an atom of the substrate and one of the film.", "interface_dipole_eV": "How far joining raises the film's levels against the substrate's, from where a common vacuum level puts them."}, "search": ["the learned potential PET-MAD, with D3's dispersion, relaxed 32 placings, and has a work of separation of 0.41 J/m² for this one", "AlNbO₄ ends, before relaxing and in one cell of its face, in O, Nb at 0.6 Å, O₂ at 1.7 Å, AlO at 2.4 Å (the cut goes through a plane of Nb₂O, and leaves it partly filled, with Nb)", "GeSe ends, before relaxing and in one cell of its face, in Ge, Se₂ at 1.8 Å, Ge at 2.3 Å"], "other_endings": [], "bonding": "shortest distance across 2.06 Å (Ge–O, the film's atom first); contacts within 1.17 times their covalent radii and 0.7 Å of both atoms' shortest: Ge–O 1.2 per nm² at 2.06 Å, Se–Nb 4.8 per nm² at 2.77–3.21 Å, Ge–Nb 1.2 per nm² at 3.14 Å", "structure": {"cell_A": [[3.755, 0.0, 0.0], [-1.877, 22.151, 0.0], [0.0, 0.0, 60.48]], "symbols": "O Nb O O O Al Al O O O O Nb Nb O O O O Al Al O O O O Nb Nb O O O O Al Al O O O O Nb Nb O O O O Al Al O O O Nb O O Nb O O O Al Al O O O O Nb Nb O O O O Al Al O O O O Nb Nb O O O O Al Al O O O O Nb Nb O O O O Al Al O O O Nb O O Nb O O O Al Al O O O O Nb Nb O O O O Al Al O O O O Nb Nb O O O O Al Al O O O O Nb Nb O O O O Al Al O O O Nb O Ge Se Se Ge Ge Se Se Ge Ge Se Se Ge Ge Se Se Ge Ge Se Se Ge Ge Se Se Ge Ge Se Se Ge Ge Se Se Ge Ge Se Se Ge Ge Se Se Ge Ge Se Se Ge Ge Se Se Ge Ge Se Se Ge Ge Se Se Ge Ge Se Se Ge Ge Se Se Ge Ge Se Se Ge Ge Se Se Ge Ge Se Se Ge Ge Se Se Ge", "substrate_atoms": 144, "positions_from_the_learned_potential_A": [[0.0, 19.88, 7.77], [1.88, 19.81, 8.48], [1.88, 18.26, 9.38], [1.87, 21.14, 9.65], [0.0, 16.44, 10.31], [1.88, 16.84, 10.53], [0.0, 14.82, 11.21], [1.88, 15.14, 11.41], [1.88, 17.71, 12.12], [1.88, 20.6, 12.17], [-0.0, 15.74, 13.0], [1.88, 19.19, 13.26], [1.88, 15.84, 13.55], [-0.0, 19.27, 13.82], [-0.0, 21.81, 14.65], [1.88, 17.32, 14.68], [1.88, 19.83, 15.35], [0.0, 20.2, 15.53], [1.88, 18.13, 16.34], [-0.0, 18.5, 16.51], [0.0, 21.0, 17.19], [1.88, 16.52, 17.22], [1.88, 19.06, 18.04], [1.88, 15.11, 18.32], [0.0, 19.18, 18.6], [-0.0, 15.23, 18.87], [0.0, 17.76, 19.7], [-0.0, 20.66, 19.73], [1.88, 15.78, 20.4], [0.0, 16.15, 20.58], [-0.0, 21.47, 21.39], [1.88, 21.84, 21.56], [0.0, 16.96, 22.24], [0.0, 19.86, 22.27], [1.88, 15.02, 23.09], [0.01, 18.45, 23.36], [-0.0, 15.09, 23.64], [1.88, 18.54, 23.93], [1.88, 21.07, 24.76], [0.0, 16.55, 24.81], [0.01, 19.13, 25.52], [1.89, 19.48, 25.73], [0.01, 17.44, 26.36], [1.89, 17.82, 26.61], [1.88, 20.48, 27.32], [0.02, 16.13, 27.67], [1.87, 21.86, 28.46], [-0.0, 21.74, 29.1], [0.0, 5.11, 7.77], [1.88, 5.04, 8.48], [1.88, 3.5, 9.38], [1.87, 6.37, 9.65], [0.0, 1.67, 10.31], [1.88, 2.07, 10.53], [0.0, 0.05, 11.21], [1.88, 0.38, 11.41], [1.88, 2.94, 12.12], [1.88, 5.83, 12.17], [-0.0, 0.97, 13.0], [1.88, 4.42, 13.26], [1.88, 1.07, 13.55], [-0.0, 4.5, 13.82], [0.0, 7.04, 14.65], [1.88, 2.56, 14.68], [1.88, 5.06, 15.35], [0.0, 5.43, 15.53], [1.88, 3.36, 16.34], [0.0, 3.73, 16.51], [-0.0, 6.24, 17.19], [1.88, 1.75, 17.22], [1.88, 4.29, 18.04], [1.88, 0.34, 18.32], [0.0, 4.41, 18.6], [0.0, 0.46, 18.87], [-0.0, 3.0, 19.7], [0.0, 5.9, 19.73], [1.88, 1.02, 20.4], [0.0, 1.39, 20.58], [-0.0, 6.7, 21.39], [1.88, 7.07, 21.56], [0.0, 2.19, 22.24], [-0.0, 5.09, 22.27], [1.88, 0.24, 23.1], [-0.01, 3.68, 23.37], [-0.0, 0.33, 23.66], [1.87, 3.78, 23.92], [1.88, 6.3, 24.75], [-0.01, 1.81, 24.79], [-0.01, 4.37, 25.51], [1.87, 4.71, 25.72], [-0.0, 2.67, 26.38], [1.87, 3.08, 26.63], [1.85, 5.77, 27.28], [-0.01, 1.21, 27.49], [1.85, 7.13, 28.43], [-0.04, 7.07, 29.06], [1.88, 12.5, 7.77], [0.0, 12.42, 8.48], [0.0, 10.88, 9.38], [-0.0, 13.75, 9.65], [1.88, 9.05, 10.31], [-0.0, 9.46, 10.53], [1.88, 7.44, 11.21], [0.0, 7.76, 11.41], [-0.0, 10.32, 12.12], [-0.0, 13.22, 12.17], [1.88, 8.36, 13.0], [0.0, 11.8, 13.26], [-0.0, 8.45, 13.55], [1.88, 11.89, 13.82], [1.88, 14.42, 14.65], [-0.0, 9.94, 14.68], [-0.0, 12.45, 15.35], [1.88, 12.81, 15.53], [-0.0, 10.75, 16.34], [1.88, 11.12, 16.51], [1.88, 13.62, 17.19], [-0.0, 9.14, 17.22], [-0.0, 11.67, 18.04], [-0.0, 7.73, 18.32], [1.88, 11.79, 18.6], [1.88, 7.84, 18.87], [1.88, 10.38, 19.7], [1.88, 13.28, 19.73], [-0.0, 8.4, 20.4], [1.88, 8.77, 20.58], [1.88, 14.09, 21.39], [-0.0, 14.45, 21.56], [1.88, 9.58, 22.24], [1.88, 12.48, 22.27], [-0.0, 7.63, 23.1], [1.88, 11.06, 23.35], [1.88, 7.71, 23.65], [0.0, 11.15, 23.9], [-0.0, 13.67, 24.71], [1.88, 9.2, 24.79], [1.88, 11.77, 25.48], [0.01, 12.06, 25.65], [1.88, 10.07, 26.38], [-0.0, 10.49, 26.59], [0.05, 13.19, 27.2], [1.86, 8.69, 27.54], [0.06, 14.41, 28.44], [1.93, 14.84, 28.97], [-1.52, 20.76, 52.71], [0.34, 21.77, 51.33], [-0.46, 7.46, 51.46], [2.14, 2.18, 50.89], [1.46, 7.8, 49.76], [0.25, 1.92, 49.2], [1.54, 5.3, 49.16], [-1.65, 21.55, 48.57], [-0.34, 5.04, 47.46], [0.23, 21.86, 46.88], [-0.31, 7.51, 46.79], [2.05, 2.2, 46.31], [1.58, 7.74, 45.06], [0.17, 1.98, 44.59], [1.63, 5.25, 44.5], [-1.66, 21.63, 44.03], [-0.26, 5.02, 42.78], [0.23, 21.86, 42.32], [-0.31, 7.51, 42.22], [2.05, 2.2, 41.75], [1.58, 7.74, 40.5], [0.17, 1.98, 40.02], [1.63, 5.25, 39.93], [-1.66, 21.63, 39.47], [-0.26, 5.02, 38.21], [0.23, 21.86, 37.75], [-0.31, 7.51, 37.65], [2.05, 2.2, 37.18], [1.58, 7.74, 35.93], [0.17, 1.98, 35.46], [1.7, 5.22, 35.38], [-1.74, 21.63, 34.83], [-0.17, 4.84, 33.7], [0.14, 21.85, 33.11], [-0.15, 7.39, 33.01], [1.94, 2.17, 32.5], [1.73, 7.59, 31.39], [0.04, 1.81, 30.81], [1.82, 5.02, 30.81], [-0.03, 3.99, 29.42], [-0.58, 9.68, 52.71], [1.27, 10.7, 51.33], [-1.4, 18.53, 51.46], [1.2, 13.25, 50.89], [0.52, 18.87, 49.76], [-0.68, 12.99, 49.2], [0.6, 16.38, 49.16], [-0.72, 10.47, 48.57], [-1.28, 16.12, 47.46], [1.17, 10.78, 46.88], [-1.25, 18.59, 46.79], [1.12, 13.28, 46.31], [0.64, 18.81, 45.06], [-0.77, 13.05, 44.59], [0.69, 16.32, 44.5], [-0.72, 10.55, 44.03], [-1.2, 16.09, 42.78], [1.17, 10.78, 42.32], [-1.25, 18.59, 42.22], [1.12, 13.28, 41.75], [0.64, 18.81, 40.5], [-0.77, 13.05, 40.02], [0.69, 16.32, 39.93], [-0.72, 10.55, 39.47], [-1.2, 16.09, 38.21], [1.17, 10.78, 37.75], [-1.25, 18.59, 37.65], [1.12, 13.28, 37.18], [0.64, 18.81, 35.93], [-0.77, 13.05, 35.46], [0.51, 16.32, 35.42], [-0.56, 10.59, 34.75], [2.35, 16.08, 33.69], [1.4, 10.77, 33.02], [-1.5, 18.62, 33.17], [1.68, 13.13, 32.0], [0.35, 18.84, 31.48], [-0.16, 12.53, 30.41], [0.17, 16.34, 31.01], [1.99, 16.87, 29.24]], "relaxed_positions_A": [[0.0, 19.88, 7.77], [1.88, 19.81, 8.48], [1.88, 18.26, 9.38], [1.87, 21.14, 9.65], [0.0, 16.44, 10.31], [1.88, 16.84, 10.53], [0.0, 14.82, 11.21], [1.88, 15.14, 11.41], [1.88, 17.71, 12.12], [1.88, 20.6, 12.17], [-0.0, 15.74, 13.0], [1.88, 19.19, 13.26], [1.88, 15.84, 13.55], [-0.0, 19.27, 13.82], [0.0, 21.81, 14.65], [1.88, 17.32, 14.68], [1.88, 19.83, 15.35], [0.0, 20.2, 15.53], [1.88, 18.13, 16.34], [0.0, 18.5, 16.51], [0.0, 21.0, 17.19], [1.88, 16.52, 17.22], [1.88, 19.06, 18.04], [1.88, 15.11, 18.32], [0.0, 19.18, 18.6], [0.0, 15.23, 18.87], [0.0, 17.76, 19.7], [0.0, 20.66, 19.73], [1.88, 15.78, 20.4], [0.0, 16.15, 20.58], [0.0, 21.47, 21.39], [1.88, 21.84, 21.56], [0.0, 16.96, 22.24], [0.0, 19.86, 22.27], [1.88, 15.02, 23.08], [0.0, 18.45, 23.37], [-0.0, 15.11, 23.63], [1.88, 18.55, 23.92], [1.88, 21.08, 24.75], [0.0, 16.57, 24.81], [0.01, 19.15, 25.5], [1.88, 19.51, 25.74], [0.01, 17.46, 26.37], [1.89, 17.84, 26.6], [1.87, 20.51, 27.3], [0.02, 16.14, 27.66], [1.87, 21.88, 28.47], [-0.01, 21.74, 29.1], [0.0, 5.11, 7.77], [1.88, 5.04, 8.48], [1.88, 3.5, 9.38], [1.87, 6.37, 9.65], [0.0, 1.67, 10.31], [1.88, 2.07, 10.53], [0.0, 0.05, 11.21], [1.88, 0.38, 11.41], [1.88, 2.94, 12.12], [1.88, 5.83, 12.17], [-0.0, 0.97, 13.0], [1.88, 4.42, 13.26], [1.88, 1.07, 13.55], [-0.0, 4.5, 13.82], [0.0, 7.04, 14.65], [1.88, 2.56, 14.68], [1.88, 5.06, 15.35], [0.0, 5.43, 15.53], [1.88, 3.36, 16.34], [0.0, 3.73, 16.51], [0.0, 6.24, 17.19], [1.88, 1.75, 17.22], [1.88, 4.29, 18.04], [1.88, 0.34, 18.32], [0.0, 4.41, 18.6], [0.0, 0.46, 18.87], [0.0, 3.0, 19.7], [0.0, 5.9, 19.73], [1.88, 1.02, 20.4], [0.0, 1.39, 20.58], [0.0, 6.7, 21.39], [1.88, 7.07, 21.56], [0.0, 2.19, 22.24], [0.0, 5.09, 22.27], [1.88, 0.24, 23.09], [-0.01, 3.68, 23.37], [-0.0, 0.35, 23.65], [1.87, 3.79, 23.92], [1.88, 6.31, 24.73], [-0.01, 1.83, 24.79], [-0.01, 4.38, 25.49], [1.87, 4.72, 25.72], [-0.01, 2.68, 26.39], [1.87, 3.09, 26.62], [1.85, 5.78, 27.26], [-0.01, 1.23, 27.5], [1.84, 7.13, 28.43], [-0.04, 7.12, 29.05], [1.88, 12.5, 7.77], [0.0, 12.42, 8.48], [0.0, 10.88, 9.38], [-0.0, 13.75, 9.65], [1.88, 9.05, 10.31], [-0.0, 9.46, 10.53], [1.88, 7.44, 11.21], [0.0, 7.76, 11.41], [-0.0, 10.32, 12.12], [-0.0, 13.22, 12.17], [1.88, 8.36, 13.0], [0.0, 11.8, 13.26], [-0.0, 8.45, 13.55], [1.88, 11.89, 13.82], [1.88, 14.42, 14.65], [0.0, 9.94, 14.68], [0.0, 12.45, 15.35], [1.88, 12.81, 15.53], [0.0, 10.75, 16.34], [1.88, 11.12, 16.51], [1.88, 13.62, 17.19], [0.0, 9.14, 17.22], [0.0, 11.67, 18.04], [0.0, 7.73, 18.32], [1.88, 11.79, 18.6], [1.88, 7.84, 18.87], [1.88, 10.38, 19.7], [1.88, 13.28, 19.73], [0.0, 8.4, 20.4], [1.88, 8.77, 20.58], [1.88, 14.09, 21.39], [0.0, 14.45, 21.56], [1.88, 9.58, 22.24], [1.88, 12.48, 22.27], [0.0, 7.63, 23.09], [1.88, 11.06, 23.36], [1.88, 7.73, 23.65], [0.0, 11.16, 23.9], [-0.0, 13.68, 24.69], [1.88, 9.21, 24.79], [1.88, 11.78, 25.46], [0.01, 12.07, 25.64], [1.88, 10.08, 26.39], [0.0, 10.51, 26.59], [0.07, 13.2, 27.17], [1.86, 8.69, 27.54], [0.08, 14.42, 28.43], [1.94, 14.82, 28.96], [-1.52, 20.75, 52.73], [0.33, 21.76, 51.35], [-0.47, 7.45, 51.47], [2.14, 2.17, 50.9], [1.45, 7.78, 49.78], [0.25, 1.91, 49.21], [1.54, 5.29, 49.18], [-1.66, 21.54, 48.58], [-0.35, 5.03, 47.47], [0.22, 21.85, 46.89], [-0.31, 7.5, 46.8], [2.05, 2.19, 46.32], [1.57, 7.73, 45.07], [0.16, 1.96, 44.6], [1.62, 5.23, 44.51], [-1.66, 21.62, 44.05], [-0.26, 5.01, 42.79], [0.22, 21.85, 42.33], [-0.31, 7.5, 42.23], [2.05, 2.19, 41.76], [1.57, 7.73, 40.51], [0.16, 1.96, 40.03], [1.62, 5.23, 39.94], [-1.66, 21.62, 39.48], [-0.26, 5.01, 38.22], [0.22, 21.85, 37.76], [-0.31, 7.5, 37.67], [2.05, 2.19, 37.19], [1.57, 7.73, 35.94], [0.16, 1.96, 35.47], [1.68, 5.23, 35.34], [-1.72, 21.64, 34.81], [-0.19, 4.89, 33.64], [0.15, 21.89, 33.08], [-0.18, 7.47, 33.1], [1.94, 2.2, 32.46], [1.7, 7.85, 31.49], [0.05, 1.83, 30.78], [1.81, 5.13, 30.78], [-0.04, 4.06, 29.42], [-0.58, 9.67, 52.73], [1.27, 10.69, 51.35], [-1.41, 18.52, 51.47], [1.2, 13.24, 50.9], [0.51, 18.86, 49.78], [-0.69, 12.98, 49.21], [0.6, 16.37, 49.18], [-0.72, 10.46, 48.58], [-1.29, 16.11, 47.47], [1.16, 10.77, 46.89], [-1.25, 18.58, 46.8], [1.11, 13.27, 46.32], [0.64, 18.8, 45.07], [-0.78, 13.04, 44.6], [0.68, 16.31, 44.51], [-0.73, 10.54, 44.05], [-1.2, 16.08, 42.79], [1.16, 10.77, 42.33], [-1.25, 18.58, 42.23], [1.11, 13.27, 41.76], [0.64, 18.8, 40.51], [-0.78, 13.04, 40.03], [0.68, 16.31, 39.94], [-0.73, 10.54, 39.48], [-1.2, 16.08, 38.22], [1.16, 10.77, 37.76], [-1.25, 18.58, 37.67], [1.11, 13.27, 37.19], [0.64, 18.8, 35.94], [-0.78, 13.04, 35.47], [0.51, 16.33, 35.43], [-0.52, 10.58, 34.74], [2.37, 16.07, 33.71], [1.43, 10.76, 32.99], [-1.49, 18.62, 33.17], [1.67, 13.11, 31.9], [0.36, 18.8, 31.47], [-0.17, 12.42, 30.32], [0.2, 16.26, 31.05], [2.04, 16.85, 29.31]], "largest_force_eV_per_A": 0.072}, "notes_on_the_results": {"warnings": ["AlNbO₄'s bare levels, and so the dipole, are those of its partly filled plane, and may be far from a real surface's. So may the line-up, where the crystals hardly bond.", "The calculated cell of GeSe differs in shape from its measured one by over 5%, so the fit and the strains may not be the real crystal's."]}, "run_times": ["structure search with the learned potential PET-MAD and D3 (224 atoms): 951 s on 16 vCPUs (AMD EPYC).", "r²SCAN+rVV10 potentials and edges of a bulk crystal in our DFT code, 2 runs (8 to 12 atoms): 6 to 7 s each on 16 vCPUs (AMD EPYC).", "HSE06 band edges of a bulk crystal in our DFT code, 2 runs (8 to 12 atoms): 10 s each on 16 vCPUs (AMD EPYC).", "r²SCAN+rVV10 relaxation of a slab in our DFT code, 3 runs (80 to 224 atoms): 209 to 1,742 s each on 16 vCPUs (AMD EPYC, Intel Xeon).", "r²SCAN+rVV10 single point of a slab in our DFT code (224 atoms): 233 s on 60 vCPUs (AMD EPYC).", "r²SCAN+rVV10 single point of a slab in our DFT code, 2 runs (80 to 144 atoms): 114 s each on 16 vCPUs (AMD EPYC)."]}